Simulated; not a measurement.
{"formula": "Sr2BiCu3O6", "space_group": "P4/mmm", "property": "band gap and magnetic moments under pressure", "method": {"name": "r²SCAN, from cells of slightly less and more volume with the shape and atoms relaxed, at 0 K", "program": "dft", "known_error": "In our tests of r²SCAN on nine mostly stiff crystals without moments, the gap's dE/d ln V was on average 1.0 eV from the measured one and its dE/dP 7 meV per GPa, though a soft crystal's error per GPa can be many times that, and those tests say nothing of a magnet's slopes."}, "notes": ["The slopes leave out spin–orbit coupling, which can change them.", "The remaining notes are on the crystal's structure and ground state.", "r²SCAN binds monovalent Cu in oxides too weakly against divalent Cu and the metal, by about 0.1 eV for each Cu atom in our test against measurement. So it makes Cu₂O unstable against CuO and Cu, though the real one is stable.", "r²SCAN can choose the wrong magnetic order, or give one to a crystal that really has none."], "caution": "Some of these results are doubtful; see the notes after them.", "structure": {"cell": {"a": 3.818, "c": 11.679}, "sites": [["Sr", "2g", 0, 0, 0.3051], ["Bi", "1a", 0, 0, 0], ["Cu", "1d", 0.5, 0.5, 0.5], ["Cu", "2h", 0.5, 0.5, 0.1517], ["O", "2h", 0.5, 0.5, 0.3464], ["O", "4i", 0, 0.5, 0.1363]], "relaxed_in": "r²SCAN", "starting_structure": "a calculated one from the Alexandria database"}, "values": {"gap_slope_with_pressure_meV_per_GPa": null, "gap_slope_with_log_volume_eV": null, "least_direct_gap_slope_with_log_volume_eV": -5.53, "log_moment_slope_with_log_volume": 0.21, "hydrostatic_bulk_modulus_GPa": 115}, "ground_state": {"method": "r²SCAN", "program": "dft", "energy_above_hull_meV_per_atom": 81, "band_gap_eV": 0.35, "band_gap_with_spin_orbit_eV": 0.3, "magnetic_order": "antiferromagnetic"}, "notes_on_the_results": {"notes": ["With 1% less and more volume (steps of 0.01 in ln V), and the shape and atoms relaxed, in the same magnetic order, the pressure changes by +1.18 and −1.12 GPa, which is a bulk modulus of 115 GPa. Each 1% of volume changes a by 0.28% and c by 0.45%.", "The r²SCAN gap changes by +43 meV when squeezed and by −52 meV when stretched. Those make no single slope, as the top of the valence bands moves to another k-point when squeezed. The squeezed side alone gives a dE/d ln V of −4.32 eV and the stretched side −5.19, and neither counts as a result.", "The least direct gap changes by +54 meV when squeezed and by −56 meV when stretched, so its dE/d ln V is −5.53 eV and its dE/dP is 48.0 meV per GPa.", "The integral of the spin density's size, which is 0.12 μB per atom, changes by −0.22% when squeezed and by +0.20% when stretched, so d ln m/d ln V is 0.21.", "The remaining notes are on the crystal's structure and ground state.", "Without a U, the gap in r²SCAN of a compound with moments on an open d shell can be several times too narrow."]}, "run_times": {"this_property": ["r²SCAN relaxation in a fixed cell, 5 runs (24 atoms, 128 k-points, spin-polarised): from 20 s (1 step) to 75 s (5 steps) on 16 vCPUs, summing to 3.3 min.", "r²SCAN single point with band energies, 3 runs (24 atoms, 128 k-points, bands at 15 k-points, spin-polarised): 19 to 44 s each on 16 vCPUs (Intel Xeon), summing to 88 s.", "Together these used 77 vCPU-minutes."]}}